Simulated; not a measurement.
{"formula": "V3Se4", "space_group": "C2/m", "property": "orbital make-up of the electronic states", "method": {"name": "r²SCAN, with Löwdin's projections of the states", "program": "our DFT code", "known_error": "In our tests on 61 crystals, our DFT code and VASP agreed within 0.05 eV on a centre and 1 point on a share nine times in ten, but another choice of orbitals often changes a share by 10 to 60% of itself, and typically moves a centre by 0.1 eV, or by 0.3 for an early metal's d and 0.7 for a metal's p."}, "notes": ["Our DFT code projects the states on free atoms' orbitals, made orthogonal by Löwdin's method, and our own script averages over energy, so counts and shares are approximate.", "A shell's centre is the mean energy of the middle 80% of its filled states, over all its element's atoms, and its marks are the means around their 10% and 90% points. Its count includes its share of the bonds, so a formally empty shell has one too.", "Energies are from the Fermi level, and states are counted down to −17 eV. A shell may have gaps between its marks, so its centre is a mean and needn't be a level. Weight in a distant band can pull a mark far out, and the centre too.", "Densities of states are of both spins, and are converged to about 5%, except beside narrow peaks and in dips. Those at the Fermi level are averaged over about 0.1 eV, so beside a steep edge they take in its tail.", "The rest of the states lies in shells that aren't named, such as most elements' outer s, or in no orbital, as between the atoms. Most metals' empty p shells aren't projected on, so their neighbours' counts and shares take in part of that weight.", "These states are calculated without spin–orbit coupling, which would split Se 4p.", "The remaining notes are on the crystal's structure and ground state.", "r²SCAN can give a metal moments that are too large, or that the real one lacks, and can choose the wrong order.", "r²SCAN's large moments on V made several metals' volumes over 5% too large in our tests."], "caution": "The crystal's structure or ground state is in some doubt; see the notes after the results.", "values": {"filled_shells": {"V 3d": {"electrons_per_atom": 3.8, "centre_eV": -1.97, "lower_mark_eV": -4.9, "upper_mark_eV": -0.6}, "Se 4p": {"electrons_per_atom": 4.6, "centre_eV": -3.67, "lower_mark_eV": -5.6, "upper_mark_eV": -1.8}}, "states_at_the_fermi_level_per_eV_per_atom": 0.11, "mean_states_per_eV_per_atom_in_ranges_from_the_fermi_level": {"−1.5 to 0 eV": 0.68, "−0.3 to 0 eV": 0.18, "0 to 0.3 eV": 0.22, "0 to 1.5 eV": 0.47}, "shares_at_the_fermi_level_percent": {"V 3d": 76, "Se 4p": 22, "the rest": 2}, "states_at_the_fermi_level_per_eV_per_atom_of_its_element": {"V 3d": 0.19, "Se 4p": 0.04}}, "structure": {"cell": {"a": 13.31, "b": 3.6, "c": 6.352, "beta": 116.9}, "sites": [["V", "2a", 0, 0, 0], ["V", "4i", 0.2569, 0, 0.2913], ["Se", "4i", 0.1147, 0, 0.448], ["Se", "4i", 0.3647, 0, 0.0259]], "relaxed_in": "r²SCAN", "starting_structure": "a measured one from the Crystallography Open Database"}, "ground_state": {"method": "r²SCAN", "program": "our DFT code", "energy_above_hull_meV_per_atom": 0, "magnetic_order": "antiferromagnetic"}, "notes_on_the_results": {"notes": ["Within 1.5 eV of the Fermi level the density of states, per eV and atom and averaged over about 0.1 eV, is highest (1.35) at −0.95 eV. It stays above half of that from −1.28 to −0.53 eV. Within 1.5 eV of the Fermi level it is lowest (0.100) at −0.05 eV.", "The remaining notes are on the crystal's structure and ground state.", "Its volume ends 6% larger than in the measured structure from which it began, which is beyond the usual error.", "In its magnetic order, a distortion strains the crystal by up to 1.1% and shifts atoms by up to 0.04 Å, which is averaged out in the structure that is given.", "The ground state's bands, in r²SCAN, touch or overlap only slightly, and that functional can close a real gap."]}, "run_times": {"this_property": ["Our DFT code, r²SCAN single point with density of states (14 atoms, 210 k-points, 1,320-point k-mesh for the density of states, spin-polarised): 2.5 min on 16 vCPUs (Intel Xeon)."]}}